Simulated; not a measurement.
{"formula": "Ni8ZnSi2", "space_group": "Immm", "property": "electric field gradients and quadrupole couplings", "method": {"name": "r²SCAN", "program": "our DFT code", "known_error": "In our tests on 74 crystals, 83 quadrupole couplings of various elements lay typically 10% from the measured ones, and within 25% four times in five, though small ones can be far off."}, "notes": ["The gradients are for atoms at rest. Vzz is the tensor's principal value of largest size. A coupling is the size of eQVzz/h, for the isotope's tabulated quadrupole moment Q (Stone, IAEA, INDC(NDS)-0833, 2021). A site's number counts its element's sites in the structure's order."], "caution": "Some of these results are doubtful; see the notes after them.", "structure": {"cell": {"a": 3.665, "b": 6.223, "c": 10.593}, "sites": [["Ni", "4g", 0, 0.3029, 0], ["Ni", "4i", 0, 0, 0.1504], ["Ni", "8l", 0, 0.2201, 0.3383], ["Zn", "2b", 0, 0.5, 0.5], ["Si", "4j", 0.5, 0, 0.3092]], "relaxed_in": "r²SCAN", "starting_structure": "a calculated one from the Alexandria database"}, "values": {"sites": {"Ni1": {"Vzz_1e21_V_per_m2": 0.98, "asymmetry": 0.49, "isotope": "61Ni", "quadrupole_coupling_size_MHz": 3.85, "highest_NQR_line_MHz": 2.0}, "Ni2": {"Vzz_1e21_V_per_m2": -1.52, "asymmetry": 0.04, "isotope": "61Ni", "quadrupole_coupling_size_MHz": 5.96, "highest_NQR_line_MHz": 2.98}, "Ni3": {"Vzz_1e21_V_per_m2": 2.42, "asymmetry": 0.1, "isotope": "61Ni", "quadrupole_coupling_size_MHz": 9.49, "highest_NQR_line_MHz": 4.75}, "Zn": {"Vzz_1e21_V_per_m2": 0.51, "asymmetry": 0.76, "Vzz_axis": "along c", "isotope": "67Zn", "quadrupole_coupling_size_MHz": 1.51, "highest_NQR_line_MHz": 0.416}, "Si": {"Vzz_1e21_V_per_m2": -1.03, "asymmetry": 0.54}}}, "ground_state": {"method": "r²SCAN", "program": "our DFT code", "energy_above_hull_meV_per_atom": 48, "magnetic_order": "none"}, "notes_on_the_results": {"notes": ["The gradient at Ni1, Ni2 and Ni3 is less sure than the known error says. In our repeats of gradients over 0.3 × 10²¹ V/m² that passed our other checks, our DFT code's and VASP's sizes differed by over a quarter at 17 of 48 sites of Ni and 12 of 44 of Ir, against 4% of all others.", "At Ni1, Ni2, Ni3 and Si, a coarser mesh of k-points may change the gradient by up to a quarter, or by 0.04 × 10²¹ V/m² where it is small."]}, "run_times": {"this_property": ["Our DFT code, r²SCAN single point with electric field gradients (11 atoms, 1,600 k-points): 26 s on 16 vCPUs (AMD EPYC).", "Our DFT code, r²SCAN single point with electric field gradients (11 atoms, 800 k-points): 53 s on 4 vCPUs (AMD EPYC).", "Together these used 10 vCPU-minutes."]}}